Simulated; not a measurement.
{"property": "energy of a planar fault", "host": "Pd", "host_structure": "fcc", "fault": "intrinsic stacking fault on (1 1 1)", "condition": "−2% of biaxial strain", "series": ["The intrinsic stacking fault on (1 1 1) in fcc Pd, by biaxial strain"], "definition": "The energy is the excess over the perfect crystal, for each unit of the fault's area. The strain lies in the fault's plane, and the crystal is free along the normal.", "method": "r²SCAN, with plane waves and PAW, in a periodic cell of 11 atoms with no vacuum, and one fault in its 25 Å. The stacking defines the structure, so none was searched for. The atoms and the cell relaxed along the normal, keeping the threefold symmetry. The plane waves faded out smoothly about a cutoff of 390 eV, with Gaussian smearing of 0.2 eV, and energies are taken to zero width. It was relaxed on 22×22×3 k-points, and its energy is on 41×41×5. r²SCAN gives the perfect crystal a moment of up to 0.39 μB an atom, though it isn't a magnet, so every run was without spin. PBEsol, RPBE and LDA repeated it as single points on r²SCAN's structures, at 360, 360 and 360 eV. The structures were scaled by 0.992 for PBEsol, 1.018 for RPBE and 0.982 for LDA, which brings the pure host to that functional's own volume. There is no spin–orbit coupling, and no vibration or temperature. Neighbours are listed out to 3.37 Å, or to 1.22 times the nearest one's distance if that is more.", "known_errors": "Against measured intrinsic faults in eight fcc metals, three of them from compilations, the median error was 7% (11 mJ/m²) in r²SCAN, 9% in PBEsol and 21% in RPBE. Other stackings weren't checked, nor any hcp metal but Co. Cells half as long again moved 14 faults' energies by 1.2 mJ/m² (0.5%) on average, and at most by 9 (2.5%). A metal's expansion is an estimate, corrected by the finer mesh's stress and a guessed stiffness, and can differ by 0.05 Å from its relaxed structure's. The effect of strain or of carriers hasn't been checked against measurements.", "fault_energy_mJ_per_m2": {"r2SCAN": 135, "PBEsol": 140, "RPBE": 111, "LDA": 151}, "agreement": "The methods agree on the sign. They span 40, or 30% of their mean size.", "at_the_fault_r2SCAN": {"energy_for_each_cell_of_the_plane_meV": 53.7, "area_of_that_cell_ang2": 6.36, "on_the_coarser_mesh_mJ_per_m2": 135, "expansion_along_the_normal_ang": 0.04, "layers_by_cubic_or_hexagonal_stacking": "ccccchhcccc", "nearest_inequivalent_atoms": [{"element": "Pd", "height_ang": -3.48, "stacking": "cubic", "neighbours_ang": "6 Pd at 2.709, 3 Pd at 2.783, 3 Pd at 2.793", "bader_charge_e": 0.0}, {"element": "Pd", "height_ang": -1.16, "stacking": "hexagonal", "neighbours_ang": "6 Pd at 2.709, 3 Pd at 2.793, 3 Pd at 2.803", "bader_charge_e": 0.0}]}, "perfect_crystal_r2SCAN": {"space_group": "Fm-3m (225)", "unstrained_cell_to_which_the_indices_refer": {"a_ang": 3.91, "b_ang": 3.91, "c_ang": 3.91, "alpha": 90.0, "beta": 90.0, "gamma": 90.0}, "bulk_modulus_at_fixed_shape_and_sites_GPa": 184, "stress_xx_yy_zz_GPa_tension_positive": [-6.4, -6.4, 0.0], "atoms": [{"element": "Pd", "neighbours_ang": "6 Pd at 2.709, 6 Pd at 2.784", "bader_charge_e": 0.0}]}, "structure_r2SCAN": {"space_group": "P-3m1 (164)", "cell_ang": [[2.709, 0.0, 0.0], [1.355, 2.346, 0.0], [0.0, 0.0, 25.376]], "atoms_ang": ["Pd 0.000 0.000 -0.018", "Pd 2.709 1.564 2.285", "Pd 1.355 0.782 4.589", "Pd 0.000 0.000 6.891", "Pd 2.709 1.564 9.193", "Pd 1.355 0.782 11.507", "Pd 2.709 1.564 13.833", "Pd 1.355 0.782 16.148", "Pd 0.000 0.000 18.449", "Pd 2.709 1.564 20.752", "Pd 1.355 0.782 23.055"]}, "run_times": ["r²SCAN relaxation of the perfect crystal, in the DFT code (1 atoms): 13 s on 8 vCPUs (AMD EPYC).", "r²SCAN relaxation of a fault, with single points of it and of the perfect crystal, in the DFT code (11 atoms): 546 s on 16 vCPUs (AMD EPYC 9755).", "PBEsol search for the perfect crystal's volume, in the DFT code (1 atoms): 3 s on 8 vCPUs (AMD EPYC).", "PBEsol single points on r²SCAN's structures, in the DFT code (11 atoms): 52 s on 16 vCPUs (AMD EPYC 9755).", "RPBE search for the perfect crystal's volume, in the DFT code (1 atoms): 6 s on 8 vCPUs (AMD EPYC).", "RPBE single points on r²SCAN's structures, in the DFT code (11 atoms): 60 s on 16 vCPUs (AMD EPYC 9755).", "LDA search for the perfect crystal's volume, in the DFT code (1 atoms): 5 s on 8 vCPUs (AMD EPYC).", "LDA single points on r²SCAN's structures, in the DFT code (11 atoms): 58 s on 16 vCPUs (AMD EPYC 9755)."]}